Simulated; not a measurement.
{"reaction": "InBr3(PH3) → InBr3 + PH3", "what": "Loss of PH3 from tribromo(phosphine)indium as a neutral molecule, in the gas", "ligands": {"PH3": "phosphine"}, "about": "Each species is calculated as one uncharged molecule in vacuum, in its lowest form found, whatever its form in a real solid, liquid or vapour. Molecules are chosen to fill series, and some have never been made.", "series": ["Loss of PH3 from MBr3(PH3) as a neutral molecule, in the gas", "Loss of L from InBr3L as a neutral molecule, in the gas", "Loss of PH3 from In(PH3)Z3 as a neutral molecule, in the gas"], "method": {"program": "The DFT code, in Gaussian basis sets, with all electrons and scalar relativity (X2C).", "structures": "Shapes, conformers and spins were searched with the learned potential OrbMol-v2. The lowest few of each spin were then relaxed in PBE0-D3(BJ), which also gave the harmonic vibrations. That used x2c-TZVPPall on C and H, and the energies' basis on other atoms.", "energies": "Single points on those structures, each with a search for lower electronic states, in x2c-TZVPPall (quadruple zeta from K on) with added diffuse functions, and with no counterpoise correction. Open shells are unrestricted, and so is a singlet where that lowers it. Each species has the spin that is lowest in ωB97M-V, which is the main method. ωB97M(2) is a double hybrid.", "CCSD(T)": "On restricted Hartree–Fock orbitals, in x2c-TZVPPall, plus MP2's change on going to x2c-QZVPPall with added diffuse functions. Hf to Hg instead have cc-pwCVTZ-PP and cc-pwCVQZ-PP, with core potentials. The valence is correlated, with any shells just under it, and the rest is frozen. It isn't extrapolated to a complete basis.", "thermal_terms": "An ideal gas at 1 bar, of rigid rotors with PBE0-D3(BJ)'s unscaled harmonic vibrations. The entropy of modes under about 100 cm⁻¹ is damped by Grimme's formula. Only one conformer counts, so entropies and free energies of floppy molecules are rough. All the methods share these terms, and the spin–orbit shift.", "charges_and_bond_orders": "Intrinsic charges and spin populations come from the DFT code's own form of intrinsic atomic orbitals, and bond orders are Wiberg–Mayer indices in similar orbitals.", "spin_orbit_coupling": "Its shift is that of self-consistent two-component PBE0, in a triple-zeta basis with spin–orbit core potentials on heavy atoms. A light degenerate radical has its first-order lowering instead, and a free F, Cl or Br atom has its hydride's shift plus that lowering (an atom's from the DFT code's built-in PBE atom)."}, "check_against_measurements": "On 25 measured binding enthalpies of neutral ligands (mostly CO on transition metals, and amines and ethers on group 13), ωB97M-V is off by a mean of 13 kJ/mol (12%), and misses the marks that were set beforehand. Its changes between like molecules are 52% off, and 23 of the 27 clear ones have the right sign. The other methods' mean errors are PBE0-D3(BJ) 14% (a miss), r²SCAN-D4 17% (a miss), ωB97M(2) 27% (a miss), CCSD(T) 9.9% on 18. CCSD(T)'s leaves out 2 cases with a free Cu atom or opposed spins, withheld by a rule made after this check showed that such values can be far off.", "check_of_the_search": "Of 139 random reactions that were searched again, with 2.5 times the effort and other random starts, 0 of 263 species and 2 of 32 saddles came out over 4 kJ/mol lower. The largest fall in a barrier was 41 kJ/mol (13%). The reaction enthalpies moved by a mean of 0.1 kJ/mol (0.04%). That leaves out 1 whose repeat hadn't ended.", "products_less_reactants": {"enthalpy_at_298_K_kJ_per_mol": {"ωB97M-V": 59.3, "PBE0-D3(BJ)": 65.2, "r²SCAN-D4": 62.5, "ωB97M(2)": 62.5, "CCSD(T)": 60.4}, "agreement": "The 5 values agree on its sign. They span 6 kJ/mol, or 10% of ωB97M-V's.", "its_parts_kJ_per_mol": {"ωB97M-V electronic energy": 66.8, "spin–orbit shift": -0.4, "PBE0-D3(BJ) zero-point energy": -6.7, "heating to 298 K": -0.3}, "PBE0-D3(BJ)_entropy_at_298_K_J_per_mol_K": 132, "ωB97M-V_Gibbs_energy_at_1_bar_kJ_per_mol": {"298 K": 20, "500 K": -9, "700 K": -37}, "D3(BJ)_dispersion's_part_of_PBE0's_value_kJ_per_mol": 12.4}, "the_broken_bond_in_PBE0-D3(BJ)": {"ligand": "PH3", "distances_Å": {"In–P": 2.71}, "bond_order": 0.49, "relaxed_force_constant_N_per_m": 54, "ligand's_intrinsic_charge_e": 0.33, "ligand's_Bader_charge_e": 0.19, "electronic_energy_to_part_the_unrelaxed_fragments_kJ_per_mol": 92, "their_relaxation_afterwards_kJ_per_mol": {"the rest": -11, "the ligand": -8}}, "ceilings_on_the_rate": {"method": "A rough ceiling, as no path was searched: the equilibrium constant, times the rate at which the two products would rejoin if every collision of hard spheres 5 Å across did so, and at most kT/h. A barrier to rejoining, a change of spin or the need to line up makes the real rate lower, perhaps by powers of ten. It's the forward rate alone, in the high-pressure limit, so a small molecule at a reactor's pressure can be far slower, and a surface far faster. The rates aren't checked against measurements, and an error of 10 kJ/mol changes one 8-fold at 300 °C. The methods share their entropies, whose error can be tenfold too, and isn't in the spread.", "200 °C": {"log10_of_the_rate_per_s": {"ωB97M-V": 10.4, "PBE0-D3(BJ)": 9.7, "r²SCAN-D4": 10.0, "ωB97M(2)": 10.0, "CCSD(T)": 10.3}, "spread_across_methods_in_powers_of_ten": 0.7, "in_ωB97M-V": {"set_by": "the products' parting", "ΔH_kJ_per_mol": 57, "log10_of_the_prefactor_of_exp(−ΔH/RT)_per_s": 16.6}}, "300 °C": {"log10_of_the_rate_per_s": {"ωB97M-V": 11.5, "PBE0-D3(BJ)": 11.0, "r²SCAN-D4": 11.3, "ωB97M(2)": 11.2, "CCSD(T)": 11.4}, "spread_across_methods_in_powers_of_ten": 0.5, "in_ωB97M-V": {"set_by": "the products' parting", "ΔH_kJ_per_mol": 55, "log10_of_the_prefactor_of_exp(−ΔH/RT)_per_s": 16.6}}, "400 °C": {"log10_of_the_rate_per_s": {"ωB97M-V": 12.3, "PBE0-D3(BJ)": 11.9, "r²SCAN-D4": 12.1, "ωB97M(2)": 12.1, "CCSD(T)": 12.2}, "spread_across_methods_in_powers_of_ten": 0.5, "in_ωB97M-V": {"set_by": "the products' parting", "ΔH_kJ_per_mol": 54, "log10_of_the_prefactor_of_exp(−ΔH/RT)_per_s": 16.5}}}, "species": [{"species": "InBr3(PH3)", "name": "tribromo(phosphine)indium", "formula": "H3Br3InP", "spin": "singlet", "starts_relaxed": {"by the learned potential": 32, "by DFT, until clearly higher": 4}, "in_PBE0-D3(BJ)": {"bonds_to_the_centre": [{"ligand": "Br", "count": 3, "distances_Å": {"In–Br": 2.47}, "bond_order": 0.89, "relaxed_force_constant_N_per_m": 163, "ligand's_intrinsic_charge_e": -0.33}, {"ligand": "PH3", "count": 1, "distances_Å": {"In–P": 2.71}, "bond_order": 0.49, "relaxed_force_constant_N_per_m": 54, "ligand's_intrinsic_charge_e": 0.33}], "angles_degrees": {"Br–In–Br": [118], "Br–In–P": [98]}, "centre's_charge_e": {"intrinsic": 0.68, "Bader": 1.41}, "dipole_moment_D": 5.45, "highest_filled_level_eV": -8.13, "orbital_gap_eV": 5.99, "zero_point_energy_kJ_per_mol": 75.4, "entropy_at_298_K_J_per_mol_K": 443, "strongest_harmonic_infrared_bands_[cm⁻¹,km/mol]": [[185, 12], [266, 80], [345, 13], [962, 85], [1108, 11]], "atoms_Å": "In 0.000 0.000 0.000; Br 1.111 -0.287 -2.188; Br -1.062 -1.978 1.029; Br 0.810 1.793 1.493; P -2.253 1.225 -0.877; H -2.113 2.447 -1.560; H -3.066 0.526 -1.789; H -3.217 1.588 0.082"}}, {"species": "InBr3", "name": "indium tribromide", "formula": "Br3In", "spin": "singlet", "starts_relaxed": {"by the learned potential": 16, "by DFT, until clearly higher": 3}, "in_PBE0-D3(BJ)": {"bonds_to_the_centre": [{"ligand": "Br", "count": 3, "distances_Å": {"In–Br": 2.436}, "bond_order": 0.98, "relaxed_force_constant_N_per_m": 194, "ligand's_intrinsic_charge_e": -0.27}], "angles_degrees": {"Br–In–Br": [120]}, "centre's_charge_e": {"intrinsic": 0.81, "Bader": 1.43}, "dipole_moment_D": 0.01, "highest_filled_level_eV": -8.71, "orbital_gap_eV": 5.73, "zero_point_energy_kJ_per_mol": 5.9, "entropy_at_298_K_J_per_mol_K": 365, "strongest_harmonic_infrared_bands_[cm⁻¹,km/mol]": [[285, 93]], "atoms_Å": "In 0.000 0.000 0.000; Br 0.646 -1.495 -1.812; Br -0.033 2.409 -0.359; Br -0.618 -0.919 2.170"}}, {"species": "PH3", "name": "phosphine", "formula": "H3P", "smiles": "P", "spin": "singlet"}], "run_times": ["search over shapes, conformers and spins, with the learned potential OrbMol-v2, 3 runs (4 to 8 atoms): 8 to 38 s each on 4 vCPUs (AMD EPYC).", "PBE0-D3(BJ) relaxations and vibrations, in the DFT code (8 atoms): 613 s on 8 vCPUs (AMD EPYC).", "single points in four functionals, with PBE0's charges and bond orders, in the DFT code (8 atoms): 105 s on 8 vCPUs (AMD EPYC).", "PBE0-D3(BJ) relaxations and vibrations, in the DFT code, 2 runs (4 atoms): 8 to 284 s each on 4 vCPUs (AMD EPYC).", "single points in four functionals, with PBE0's charges and bond orders, in the DFT code, 2 runs (4 atoms): 8 to 57 s each on 4 vCPUs (AMD EPYC).", "PBE0 single points without and with spin–orbit coupling, in the DFT code, 3 runs (4 to 8 atoms): 3 to 18 s each on 4 vCPUs (AMD EPYC).", "CCSD(T) in a triple-zeta basis, and MP2 in a quadruple-zeta one, in the DFT code, 2 runs (4 to 8 atoms): 29 to 113 s each on 16 vCPUs (AMD EPYC).", "CCSD(T) in a triple-zeta basis, and MP2 in a quadruple-zeta one, in the DFT code (4 atoms): 4 s on 4 vCPUs (AMD EPYC).", "PBE0-D3(BJ) single points of the two unrelaxed fragments, in the DFT code (4 atoms): 17 s on 4 vCPUs (AMD EPYC)."]}